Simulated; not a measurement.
{"formula": "C15H13NO3", "space_group": "P-1", "property": "band gap", "method": {"name": "HSE06, without phonons or spin–orbit coupling, but for the values that name the coupling", "program": "dft", "known_error": ""}, "notes": ["HSE06's band edges were sought on its k-mesh, at points where the ground state's bands lie at or near their edges, and where its own levels pointed to a narrower gap. So a place that symmetry doesn't fix is usually taken from those bands, and is only rough.", "Coordinates of k are in the reciprocal axes of the conventional cell."], "values": {"band_gap_eV": 2.5, "gap_type": "indirect", "valence_top_at": "zone-boundary point k = (0, 0.5, −0.5)", "conduction_bottom_at": "zone-boundary point k = (−0.5, 0.5, 0.5)", "least_direct_gap_eV": 2.56, "least_direct_gap_at": "near k = (−0.17, 0.56, 0.22)", "band_gap_with_spin_orbit_eV": 2.5}, "structure": {"cell": {"a": 7.551, "b": 7.964, "c": 11.457, "alpha": 95.31, "beta": 104.28, "gamma": 117.31}, "sites": [["C", "2i", 0.1848, 0.131, 0.1579], ["C", "2i", 0.2063, 0.1448, 0.2929], ["C", "2i", 0.2421, 0.3617, 0.4621], ["C", "2i", 0.2428, 0.385, 0.7835], ["C", "2i", 0.2509, 0.5454, 0.742], ["C", "2i", 0.2533, 0.5996, 0.6247], ["C", "2i", 0.2423, 0.3797, 0.905], ["C", "2i", 0.255, 0.5454, 0.5072], ["C", "2i", 0.2524, 0.5303, 0.9837], ["C", "2i", 0.2675, 0.6996, 0.4452], ["C", "2i", 0.2618, 0.6982, 0.8219], ["C", "2i", 0.2706, 0.8391, 0.5268], ["C", "2i", 0.2642, 0.6936, 0.9424], ["C", "2i", 0.2719, 0.8515, 0.7554], ["C", "2i", 0.2841, 0.7111, 0.319], ["H", "2i", 0.0411, 0.1295, 0.1072], ["H", "2i", 0.0712, 0.0254, 0.3072], ["H", "2i", 0.1496, 0.5875, 0.2479], ["H", "2i", 0.175, -0.0042, 0.118], ["H", "2i", 0.239, 0.2689, 0.7243], ["H", "2i", 0.2382, 0.2555, 0.9384], ["H", "2i", 0.2552, 0.5226, 0.078], ["H", "2i", 0.2759, 0.9751, 0.5177], ["H", "2i", 0.2768, 0.8143, 1.0032], ["H", "2i", 0.2916, 0.8444, 0.2979], ["H", "2i", 0.3203, 0.2529, 0.1459], ["H", "2i", 0.3491, 0.1475, 0.3468], ["H", "2i", 0.4264, 0.711, 0.3132], ["O", "2i", 0.2188, 0.3259, 0.3407], ["O", "2i", 0.2492, 0.2494, 0.526], ["O", "2i", 0.2878, 0.0072, 0.7905], ["N", "2i", 0.2619, 0.7769, 0.6353]], "relaxed_in": "r²SCAN+rVV10", "starting_structure": "a measured one from the Crystallography Open Database"}, "ground_state": {"method": "r²SCAN+rVV10", "program": "dft", "energy_above_hull_meV_per_atom": 189, "band_gap_eV": 1.81, "magnetic_order": "none"}, "notes_on_the_results": {"notes": ["Spin–orbit coupling doesn't change the gap in r²SCAN on this structure, and so is taken not to change HSE06's.", "The remaining notes are on the crystal's structure and ground state.", "Its volume ends 8% smaller than in the measured structure from which it began. The calculation leaves out thermal and zero-point expansion."]}, "run_times": {"this_property": ["HSE06 single point with band energies (64 atoms, 18 k-points, bands at 8 k-points): 17 s on 32 vCPUs (AMD EPYC).", "r²SCAN single point, 2 runs (64 atoms): 7 s (18 k-points) and 17 s (75 k-points) on 16 vCPUs (AMD EPYC).", "r²SCAN single point with band energies, 3 runs (64 atoms, 18 k-points): from 8 s (bands at 15 k-points) to 56 s (bands at 90 k-points) on 16 vCPUs, summing to 79 s.", "r²SCAN+SOC single point with band energies (64 atoms, 18 k-points, with a search for the band edges over many further k-points): 30 s on 16 vCPUs (AMD EPYC).", "Together these used 45 vCPU-minutes.", "Of these, the runs added for a study of the band edges with spin–orbit coupling (methods run: r²SCAN, r²SCAN+SOC) used 35 vCPU-minutes.", "A calculation may also rest on runs that weren't added for it."]}}